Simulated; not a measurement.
{"material": "amorphous Si₃₁Ge₇Te₆₂", "family": "selector and phase-change alloys", "design": {"base": "Te", "second": "Ge", "second_percent": 7, "third": "Si", "third_percent": 31, "fourth": null, "fourth_percent": 0}, "nominal_atomic_percent": {"Ge": 7.0, "Si": 31.0, "Te": 62.0}, "method": "One cell of this glass, which learned potentials quenched from the melt and DFT then relaxed. One cell's values scatter about the glass's. The melts were cooled under a load, which was chosen to bring six trial glasses near their measured densities. So fast a quench leaves more disorder than a real glass has, and the composition may really crystallise or unmix. VASP then calculated the cells in r²SCAN+rVV10 at one k-point, without spin. A cell counts as relaxed if no force is over 0.15 eV/Å. A learned potential proposes how the ions follow a strain or a field, and directions in which it slides are pinned. That can leave one cell's modulus a fifth too high. The moduli are Voigt's averages, an upper bound. Neighbours are counted within 0.4 Å of the sum of their covalent radii but not across four-membered rings, and their means are over the atoms. The mean bond length averages each kind of bond's median. The formation energy is from the elements' crystals and molecules, whose runs had their own cutoff and k-meshes, with no correction. The electrons' responses are plain r²SCAN's. The spectrum is of independent electrons on a finer mesh, with the empty bands raised by HSE06's shift. Tauc's line is fitted where α is 100,000 to 400,000 per cm. The index is at 1550 nm, from that spectrum alone. The index leaves out the defects' absorption, below the Tauc gap or under 0.25 eV in r²SCAN. A nearly gapless cell's index can be a fifth from the others'.", "check_against_measurements": {"summary": "Against measurements on chalcogenide films and glasses, this method's mean error, and its root-mean-square error in a change, were: density 3% low and 4% (32 cases, and 1 with no value); Young's modulus 14% low and 20% (32 cases); index 7% high and 11% (18 cases); dielectric constant κ 4% high and 24% (8 cases, and 2 with no value); Tauc gap 22% low and 29% (27 cases). Over amorphous materials of all sorts, they were 1% high and 2% for 50 bond lengths, and 1% high and 13% for 53 coordination numbers. Between like materials the Tauc gap did no better than predicting no change. There were too few cases to judge dielectric constant κ. No formation energy or thermal conductivity was compared.", "properties": {"density": {"bar": "met", "least_change_taken_as_resolved": "10%"}, "Young's modulus": {"bar": "missed, with an error in a change of 20%, against a bar of 13% and 44% for predicting no change", "least_change_taken_as_resolved": "22%"}, "refractive index": {"bar": "missed, with an error in a change of 11%, against a bar of 3.5% and 22% for predicting no change", "least_change_taken_as_resolved": "13%"}, "mean bond length": {"bar": "missed, with an error in a change of 2.7% among films, against a bar of 2% and 22% for predicting no change", "least_change_taken_as_resolved": "4%"}, "mean coordination number": {"bar": "missed, with an error in a change of 13% (15% among films), against a bar of 10% and 69% for predicting no change", "least_change_taken_as_resolved": "17%"}}, "failed": {"Tauc gap, between like materials": "an error in a change of 29%, against a bar of 9% and 24% for predicting no change"}}, "atoms_in_the_cell": {"Ge": 7, "Si": 31, "Te": 62}, "density_g_per_cm3": 4.404, "youngs_modulus_gpa": 14.747, "mean_coordination": 2.76, "mean_bond_length_angstrom": 2.553, "formation_energy_ev_per_atom": 0.021, "static_dielectric_constant": 10.292, "refractive_index": 2.966, "tauc_gap_ev": 1.22, "bulk_modulus_gpa": 12.652, "shear_modulus_gpa": 5.647, "electronic_dielectric_constant": 8.058, "hse06_gap_between_levels_at_gamma_ev": 1.014, "failures": [], "structure_from_the_learned_potential": {"cubic_cell_side_angstrom": 15.119, "positions_angstrom": {"Ge": [[5.269, 13.392, 11.828], [5.963, 8.051, 8.227], [6.75, 5.526, 11.014], [11.171, 11.713, 8.065], [10.59, 5.757, 14.296], [3.629, 4.898, 1.107], [12.852, 4.378, 2.242]], "Si": [[3.547, 10.036, 12.529], [9.212, 6.582, 8.812], [6.176, 4.994, 6.668], [0.101, 9.111, 10.832], [0.616, 8.826, 8.472], [0.552, 12.58, 12.672], [11.929, 8.035, 1.311], [1.537, 6.981, 13.259], [14.868, 12.21, 6.975], [14.308, 12.561, 10.777], [4.665, 10.873, 14.439], [2.713, 10.335, 5.479], [4.875, 13.194, 14.176], [13.442, 4.353, 4.593], [7.523, 3.724, 14.548], [10.637, 2.191, 12.627], [1.255, 10.311, 12.583], [13.269, 14.845, 13.364], [13.143, 6.121, 7.886], [8.043, 12.347, 13.856], [5.029, 10.784, 5.125], [7.922, 12.532, 4.054], [4.194, 2.649, 4.829], [10.603, 4.901, 1.432], [8.479, 11.795, 6.221], [13.292, 2.311, 5.836], [1.9, 14.557, 12.733], [0.692, 2.413, 3.3], [7.394, 2.98, 6.429], [10.715, 11.672, 1.651], [3.869, 8.744, 2.438]], "Te": [[7.963, 6.921, 6.518], [10.287, 10.129, 6.014], [8.116, 2.101, 12.681], [0.975, 12.878, 9.083], [12.726, 10.229, 2.223], [11.499, 13.678, 2.949], [14.729, 6.779, 11.639], [7.799, 8.061, 10.337], [3.599, 0.135, 10.989], [2.945, 14.544, 15.026], [11.388, 0.802, 14.607], [3.246, 1.786, 7.041], [0.785, 8.973, 14.667], [12.772, 13.541, 6.83], [11.272, 1.168, 10.358], [0.042, 1.18, 12.491], [11.5, 7.674, 9.09], [8.977, 14.697, 3.324], [9.702, 3.806, 5.84], [9.168, 13.593, 7.767], [8.057, 6.079, 13.884], [5.454, 12.999, 3.968], [7.007, 10.021, 14.102], [1.804, 8.521, 3.94], [0.822, 4.626, 4.48], [6.497, 1.743, 4.426], [14.189, 12.946, 14.698], [11.014, 1.326, 6.191], [4.596, 7.36, 0.518], [10.522, 11.96, 14.226], [4.905, 5.398, 8.784], [14.109, 9.811, 6.826], [1.571, 12.599, 5.242], [13.984, 6.57, 1.41], [3.676, 7.587, 11.923], [1.579, 4.777, 14.371], [8.537, 10.689, 2.43], [7.877, 13.353, 11.507], [6.899, 13.981, 0.285], [2.974, 9.466, 7.851], [14.311, 2.47, 1.252], [8.894, 4.328, 9.812], [4.551, 11.24, 10.581], [3.058, 1.725, 2.757], [5.078, 3.352, 14.458], [5.231, 15.086, 7.546], [5.902, 8.746, 3.968], [11.215, 8.252, 14.032], [13.026, 10.392, 10.879], [14.625, 2.516, 7.944], [8.8, 3.164, 1.587], [11.932, 4.365, 12.608], [4.54, 5.186, 4.734], [6.284, 11.018, 7.317], [7.112, 1.725, 8.601], [12.674, 4.006, 9.136], [14.785, 0.6, 4.755], [12.327, 6.403, 5.516], [12.02, 13.777, 11.311], [0.551, 6.384, 7.924], [10.018, 7.021, 2.656], [3.417, 11.028, 1.49]]}}, "structure_relaxed_by_dft": {"cubic_cell_side_angstrom": 15.187, "positions_angstrom": {"Ge": [[5.239, 13.487, 11.865], [5.973, 8.055, 8.328], [6.844, 5.552, 11.121], [11.349, 11.686, 8.052], [10.672, 5.752, 14.37], [3.654, 4.968, 1.141], [12.919, 4.398, 2.259]], "Si": [[3.553, 10.124, 12.584], [9.249, 6.592, 8.829], [6.235, 4.977, 6.758], [0.087, 9.154, 10.886], [0.59, 8.891, 8.527], [0.503, 12.604, 12.705], [11.991, 8.078, 1.329], [1.56, 7.043, 13.3], [14.915, 12.291, 6.962], [14.276, 12.573, 10.842], [4.65, 10.96, 14.5], [2.764, 10.383, 5.527], [4.871, 13.275, 14.226], [13.519, 4.334, 4.604], [7.587, 3.743, 14.611], [10.731, 2.2, 12.673], [1.261, 10.362, 12.603], [13.299, 14.881, 13.451], [13.211, 6.079, 7.917], [8.038, 12.42, 13.886], [5.09, 10.855, 5.206], [7.965, 12.618, 4.111], [4.207, 2.675, 4.867], [10.681, 4.918, 1.45], [8.561, 11.859, 6.258], [13.373, 2.313, 5.836], [1.847, 14.569, 12.761], [0.715, 2.443, 3.27], [7.434, 2.931, 6.552], [10.702, 11.732, 1.61], [3.915, 8.828, 2.459]], "Te": [[7.943, 6.977, 6.56], [10.288, 10.111, 6.041], [8.197, 2.149, 12.702], [0.84, 12.992, 9.128], [12.722, 10.3, 2.221], [11.5, 13.775, 2.847], [14.809, 6.801, 11.679], [7.905, 8.088, 10.402], [3.532, 0.116, 11.008], [2.904, 14.598, 15.05], [11.416, 0.803, 14.676], [3.208, 1.821, 7.05], [0.778, 9.032, 14.692], [12.791, 13.513, 6.592], [11.458, 1.191, 10.406], [15.176, 1.141, 12.55], [11.558, 7.67, 9.068], [8.997, 14.794, 3.34], [9.722, 3.818, 5.922], [9.332, 13.579, 7.859], [8.134, 6.1, 13.946], [5.497, 13.083, 4.053], [6.993, 10.113, 14.164], [1.865, 8.566, 3.978], [0.84, 4.648, 4.48], [6.533, 1.765, 4.506], [14.215, 12.949, 14.743], [11.076, 1.391, 6.305], [4.619, 7.43, 0.534], [10.513, 11.985, 14.237], [4.975, 5.403, 8.888], [14.16, 9.885, 6.884], [1.643, 12.649, 5.321], [14.055, 6.637, 1.483], [3.685, 7.683, 11.949], [1.635, 4.85, 14.427], [8.556, 10.768, 2.459], [7.862, 13.41, 11.532], [6.908, 14.066, 0.262], [2.953, 9.521, 7.903], [14.427, 2.543, 1.196], [8.932, 4.346, 9.845], [4.6, 11.284, 10.631], [3.098, 1.787, 2.749], [5.134, 3.427, 14.544], [5.17, 15.138, 7.531], [5.948, 8.831, 3.99], [11.337, 8.238, 14.086], [13.056, 10.38, 11.01], [14.739, 2.476, 7.943], [8.865, 3.191, 1.591], [12.026, 4.374, 12.651], [4.578, 5.212, 4.829], [6.366, 11.1, 7.377], [7.022, 1.626, 8.71], [12.856, 3.981, 9.253], [14.816, 0.606, 4.655], [12.361, 6.345, 5.563], [12.002, 13.806, 11.414], [0.544, 6.462, 7.883], [10.092, 7.044, 2.682], [3.448, 11.105, 1.513]]}}, "run_times": ["melt and quench on a learned NEP in LAMMPS, and an anneal on PET-MAD-S 1.6, 6 runs (100 atoms): 984 to 1,171 s each on 4 vCPUs (AMD EPYC).", "r²SCAN+rVV10 relaxation in VASP, 6 runs (100 atoms): 375 to 989 s each on 16 vCPUs (AMD EPYC, Intel Xeon).", "r²SCAN response to a field in VASP, with no result, 2 runs: 67 to 7,918 s each on 16 vCPUs (AMD EPYC, Intel Xeon).", "r²SCAN+rVV10 elastic constants in VASP, 6 runs (100 atoms): 834 to 1,658 s each on 16 vCPUs (AMD EPYC, Intel Xeon).", "HSE06 levels in VASP, 4 runs (100 atoms): 162 to 227 s each on 16 vCPUs (AMD EPYC, Intel Xeon).", "r²SCAN optical spectrum in VASP, 4 runs (100 atoms): 498 to 1,060 s each on 16 vCPUs (AMD EPYC, Intel Xeon).", "r²SCAN response to a field in VASP, 2 runs (100 atoms): 1,596 to 1,612 s each on 16 vCPUs (Intel Xeon).", "r²SCAN+rVV10 force constants in VASP, 2 runs (100 atoms): 617 to 835 s each on 16 vCPUs (AMD EPYC)."]}